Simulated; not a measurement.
{"formula": "MgAs2", "space_group": "I4_122", "property": "electric field gradients and quadrupole couplings", "method": {"name": "r²SCAN", "program": "dft", "known_error": "In our tests on 74 crystals, 83 quadrupole couplings of various elements lay typically 10% from the measured ones, and within 25% four times in five, though small ones can be far off."}, "notes": ["The gradients are for atoms at rest. Vzz is the tensor's principal value of largest size. A coupling is the size of eQVzz/h, for the isotope's tabulated quadrupole moment Q (Stone, IAEA, INDC(NDS)-0833, 2021).", "The remaining notes are on the crystal's structure and ground state.", "The gap in r²SCAN is typically 20 to 30% too narrow, by our tests."], "caution": "The crystal's structure or ground state is in some doubt; see the notes after the results.", "values": {"sites": {"Mg": {"Vzz_1e21_V_per_m2": 1.27, "asymmetry": 0.31, "isotope": "25Mg", "quadrupole_coupling_size_MHz": 6.11, "highest_NQR_line_MHz": 1.8}, "As": {"Vzz_1e21_V_per_m2": -25.5, "asymmetry": 0.59, "Vzz_axis": "at 87° to its shortest bond (to As)", "isotope": "75As", "quadrupole_coupling_size_MHz": 192, "highest_NQR_line_MHz": 101}}}, "structure": {"cell": {"a": 7.945, "c": 4.602}, "sites": [["Mg", "4a", 0, 0, 0], ["As", "8f", 0.4432, 0.25, 0.125]], "relaxed_in": "r²SCAN", "starting_structure": "a calculated one from the Alexandria database"}, "ground_state": {"method": "r²SCAN", "program": "dft", "energy_above_hull_meV_per_atom": 46, "magnetic_order": "none"}, "notes_on_the_results": {"notes": ["By Löwdin's projections, As's p orbital along the axis of Vzz holds 1.68 electrons, and the two across it 1.09 each on average. These counts move charge from anions to cations, so they compare only between sites with like neighbours, and to about 0.03 electron. In our tests such counts followed large changes of a gradient, but not always those of about 10%.", "The remaining notes are on the crystal's structure and ground state.", "Only estimates put some other structures of this formula higher, so one may still be lower. They rest on stored DFT results in the DFT code's r²SCAN+rVV10, shifted by a fit to the scale of the DFT code's r²SCAN. Only the shift depends on structures that a learned potential relaxed."]}, "run_times": {"this_property": ["r²SCAN single point with electric field gradients (6 atoms, 256 k-points): 6 s on 4 vCPUs (AMD EPYC).", "r²SCAN single point (6 atoms, 256 k-points): 8 s on 4 vCPUs (AMD EPYC).", "Together these used 56 vCPU-seconds."]}}